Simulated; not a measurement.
{"formula": "SeO2", "space_group": "Pmc2_1", "property": "lattice thermal conductivity", "of": {"temperature_K": 600}, "method": {"name": "the phonons' Boltzmann equation with three-phonon, four-phonon and isotope scattering, and wave-like tunnelling between branches, on forces from r²SCAN+rVV10", "program": "The DFT code, phono3py 4.13 and FourPhonon 1.3, with our own scripts for the force constants", "known_error": "In our tests near 300 K, some in PBEsol, crystals that were too anharmonic for this method or had imaginary modes came out at 0.3 to 4 times the measured value."}, "notes": ["An element's sites are numbered in the order in which the structure lists them.", "Wavevectors q are in the reciprocal axes of the conventional cell.", "The remaining notes are on the crystal's structure and ground state.", "The gap in r²SCAN+rVV10 is typically 20 to 30% too narrow, by our tests."], "caution": "Some of these results are doubtful; see the notes after them.", "values": {"conductivity_W_per_m_K": null}, "structure": {"cell": {"a": 5.081, "b": 4.496, "c": 14.602}, "sites": [["Se", "2a", 0, 0.0252, 0], ["Se", "2a", 0, 0.4576, 0.2522], ["Se", "2b", 0.5, 0.1651, 0.6892], ["Se", "2b", 0.5, 0.4123, 0.9418], ["O", "2a", 0, 0.1024, 0.2321], ["O", "2a", 0, 0.3264, 0.474], ["O", "2b", 0.5, 0.0254, 0.5864], ["O", "2b", 0.5, 0.4428, 0.3397], ["O", "4c", 0.249, 0.4409, 0.669], ["O", "4c", 0.2502, 0.1366, 0.9195]], "relaxed_in": "r²SCAN+rVV10", "starting_structure": "a calculated one from the Materials Project"}, "ground_state": {"method": "r²SCAN+rVV10", "program": "dft", "energy_above_hull_meV_per_atom": 0, "magnetic_order": "none"}, "notes_on_the_results": {"notes": ["The conductivity isn't settled, since the calculation gives its phonons a mean width of 11.5% of their frequencies, which is too wide for the method, whose limit is 8%. That width may be the method's error, since the crystal has stiff bonds, with phonons up to 955 cm⁻¹, and where such bonds swing, as in a molecular ion, this method can overstate four-phonon scattering. Without four-phonon scattering, whose calculated rates are unsure once they are so high, the mean width would be 5.3%. The fitted force constants give no imaginary phonon.", "Much of the heat would pass by tunnelling between modes, which this method overestimates in a crystal of weakly bound layers, chains or molecules. The solution itself came to 1.08 W/(m K), as a mean over directions. That and the figures below may be far off, and count as no values. In our tests, crystals that were too anharmonic mostly came out at 0.4 to 0.9 times their measured conductivities, but CuI at 4 times. The force constants were fitted to the forces in 70 randomly displaced supercells, with Born charges found by perturbation theory with r²SCAN.", "By direction, the solution came to 1.83 W/(m K) along a, 0.92 along b and 0.51 along c. The lowest isn't settled, since much of it is tunnelling between modes, which this method overestimates across weakly bound layers or chains. The middle principal value, 0.92, may be too high, since 55% of it is tunnelling between modes, which this method overestimates across weakly bound chains or molecules.", "The heat capacity is 2.73 MJ/(m³ K). In displacements as large as classical thermal motion's, the cubic forces are 22% of the harmonic ones. The strongest bonds set that figure, which says little of a loosely held atom. Over all the modes, most of which carry little heat, the phonons' widths are on average 11.5% of their frequencies, and would be 5.3% without four-phonon scattering. Four-phonon collisions make 36% of the scattering of those that carry the heat.", "Half of the heat is carried by phonons below 139 cm⁻¹, and nine tenths below 625, in a spectrum that reaches 955 and whose widest gap runs from 355 to 497. Half is carried by free paths of over 0.71 nm, in modes that hold 7.2% of the heat capacity. Half is carried by phonons that are faster than 2.2 km/s, and half by those that live longer than 0.34 ps. These medians follow whichever modes still carry the heat, so more scattering can raise them.", "By frequency, in steps of 100 cm⁻¹ from zero, the shares of the heat are 46, 13, 10, 4, 0, 12 and 11%, with 4% above 700. By branch, counted from the lowest at each wavevector, the first 6 carry 7, 10, 5, 4, 6 and 2%, and the other 66 together 67%.", "These are the 8 modes with the largest shares of the heat on this mesh of 243 wavevectors, each with its number of equivalent wavevectors, its frequency, speed and lifetime, and their joint share: branch 2 at q = (1/9, 1/9, 0), ×4, 28 cm⁻¹, 2.6 km/s, 5.7 ps, 2.3%; branch 3 at q = (0, 1/9, 0), ×2, 28 cm⁻¹, 3.5 km/s, 5.2 ps, 2.2%; branch 5 at q = (0, 1/9, 1/3), ×4, 39 cm⁻¹, 2.8 km/s, 4.3 ps, 2.0%; branch 2 at q = (1/9, 0, 0), ×2, 13 cm⁻¹, 2.2 km/s, 8.1 ps, 1.2%; branch 5 at q = (1/9, 0, 0), ×2, 40 cm⁻¹, 3.6 km/s, 2.8 ps, 1.1%; branch 1 at q = (1/9, 1/9, 0), ×4, 20 cm⁻¹, 2.0 km/s, 4.5 ps, 1.1%; branch 2 at q = (0, 1/9, 1/3), ×4, 19 cm⁻¹, 1.7 km/s, 6.2 ps, 1.0%; branch 1 at q = (1/9, 0, 0), ×2, 11 cm⁻¹, 2.2 km/s, 6.5 ps, 1.0%. The modes nearest Γ also stand for the longer waves that the mesh misses, so their shares, and those of the lowest frequencies, depend on the mesh. The four-phonon rates are sampled at random, so the lifetime and share of a mode that is scattered mostly that way can be far off.", "It would be 42% higher without four-phonon scattering, the same with one isotope of each element, and 1% lower by relaxation times, which treat every collision as resisting the flow. Tunnelling between modes gives 48% of it, or 0.52 W/(m K), which is left out of the shares of the heat above. Our own correction for the longest sound waves, which phono3py's mesh samples poorly, gives 3% of the conductivity. In grains of 100 nm, whose walls scatter every phonon, it is 1.07 W/(m K), or 99% as much. Of the heat in those grains, tunnelling aside, half is carried below 143 cm⁻¹ and nine tenths below 627, and the lowest three branches carry 21%. Tunnelling isn't calculated again for the mean values without four-phonon scattering, with one isotope of each element and in grains, but is held at 0.52 W/(m K).", "By the fitted force constants, the lowest optical mode at Γ is 32 cm⁻¹, moving the atoms mostly along a, with 74% of its kinetic energy on Se (28% on Se1 and 25% on Se4) and 26% on O; and the lowest mode of the waves that double the cell, at q = (0, 0, 1/2), is 16 cm⁻¹, moving the atoms mostly along b, with 71% of its kinetic energy on Se (19% on Se4 and 18% on Se1) and 29% on O. Under 40 cm⁻¹ the fit can be off by tens of cm⁻¹, and can hide a weak instability.", "At 600 K its phonons are strongly damped. Heat then also shifts their frequencies, which is left out, and can change the value by a third or more. The widths and the four-phonon share may be too high, and the conductivity too low, since the crystal has stiff bonds, with phonons up to 955 cm⁻¹, and where such bonds swing, as in a molecular ion, this method can overstate four-phonon scattering.", "In its harmonic spectrum, by frozen waves, a mode at Γ or on the zone's boundary is too soft, beside the calculation's noise, to be sure of its frequency or that it's real."]}, "run_times": {"this_property": ["Drawing of randomly displaced supercells: 3 s on 4 vCPUs (AMD EPYC).", "r²SCAN+rVV10 single point, 74 runs: from 7 s (72 atoms, 4 k-points) to 40 s (120 atoms, 2×2×2 k-mesh) on 16 vCPUs, summing to 21 min.", "r²SCAN DFPT permittivity and Born charges with their ground state (24 atoms, 32 k-points, further k-points of its own for the field's response): 28 s on 16 vCPUs (AMD EPYC).", "phono3py and FourPhonon, phonon Boltzmann transport with three-phonon scattering and randomly sampled four-phonon processes, after a fit of force constants to given forces (24 atoms, 243 three-phonon q-points): 6.9 min on 16 vCPUs (Intel Xeon).", "Together these used 7.7 vCPU-hours."]}}